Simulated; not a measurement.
{"formula": "Pd8BAs2", "space_group": "C2/m", "property": "relaxed structure and formation energy", "method": {"name": "r²SCAN", "program": "dft", "known_error": "On alloys and other crystals with few anions or none in our tests, it missed measured formation enthalpies by 0.05 eV per atom and volumes by 1.5% on average. Its competing phases and elements may have used any of our builds. Put on one zero, their energies agreed within 0.13 meV per atom in nine of ten, but about one magnetic run in fifty ended in another state."}, "notes": ["A learned potential took the relaxation's first steps, and DFT finished it. No distortion of lower symmetry was looked for, except any that an order of spins or orbitals brings, so the crystal may be unstable against one.", "The hull is built from a list of measured and predicted phases of these elements, in the same method. Most of those were relaxed by a learned potential and then loosely by DFT, which in a few left the potential's cell as it was.", "In our tests the cohesive energies of 22 transition metals missed by 0.4 eV per atom on average, and a compound carries its elements' errors in proportion.", "The states at the Fermi level are averaged over about 0.1 eV.", "A label such as Pd1 counts that element's sites, in the structure's order.", "Our list of phases has no other structure of this formula, so none was compared."], "values": {"formation_energy_eV_per_atom": -0.256, "energy_above_hull_meV_per_atom": 87, "cohesive_energy_eV_per_atom": 4.32, "band_gap_eV": 0.0, "states_at_fermi_level_per_eV_per_atom": 0.35, "unenhanced_sommerfeld_coefficient_mJ_per_K2_per_mol_of_atoms": 0.83, "density_g_per_cm3": 10.59, "volume_Å3_per_atom": 14.43, "magnetic_order": "none", "dimensions_of_bonding": 3, "is_polar": false, "nearest_neighbours_Å": {"Pd–B": 2.13, "Pd–As": 2.39}, "neighbours": {"Pd1": "1 B at 2.13 Å, 7 Pd at 2.66 to 2.89 Å and 2 As at 2.71 Å", "Pd2": "1 B at 2.26 Å, 3 As (1 at 2.57 and 2 at 2.66 Å) and 7 Pd at 2.76 to 2.89 Å [PdBAs₃ tetrahedron, angles 97 to 131°]", "Pd3": "3 As (1 at 2.39 and 2 at 2.75 Å) and 8 Pd at 2.77 to 3.02 Å [1 more As at 3.19 Å]", "Pd4": "1 As at 2.39 Å, 2 B at 2.51 Å and 8 Pd at 2.63 to 3.16 Å [1 more As at 3.15 Å]", "B": "8 Pd (2 at 2.13, 2 at 2.26 and 4 at 2.51 Å) [distorted BPd₈ cube]", "As": "9 Pd at 2.39 to 2.75 Å"}, "lowest_mixture_of_other_formulas": [{"formula": "Pd3As", "space_group": "I-4", "share_of_atoms": 0.727, "formation_energy_eV_per_atom": -0.368, "structure_is_from": "the Materials Project"}, {"formula": "Pd2B", "space_group": "Pnnm", "share_of_atoms": 0.273, "formation_energy_eV_per_atom": -0.277, "structure_is_from": "the Materials Project"}], "energy_above_that_mixture_meV_per_atom": 87}, "structure": {"cell": {"a": 14.373, "b": 4.271, "c": 5.516, "beta": 110.37}, "sites": [["Pd", "4i", 0.0884, 0, 0.401], ["Pd", "4i", 0.1511, 0, 0.9592], ["Pd", "4i", 0.2941, 0, 0.7002], ["Pd", "4i", 0.4768, 0, 0.2108], ["B", "2a", 0, 0, 0], ["As", "4i", 0.3264, 0, 0.3031]], "relaxed_in": "r²SCAN", "before_relaxation": {"source": "a calculated one from the Alexandria database", "space_group": "C2/m", "cell": {"a": 14.413, "b": 4.352, "c": 5.545, "beta": 110.56}, "sites": [["Pd", "4i", 0.0894, 0, 0.4013], ["Pd", "4i", 0.1491, 0, 0.9565], ["Pd", "4i", 0.2956, 0, 0.7047], ["Pd", "4i", 0.4782, 0, 0.2145], ["B", "2a", 0, 0, 0], ["As", "4i", 0.326, 0, 0.3025]]}}, "notes_on_the_results": {"notes": ["Through its 2 As, Pd1 shares edges with 2 Pd, and corners with 12 Pd (Pd–As–Pd 69 to 148°). Through their 3 As, Pd2 and Pd3 each share edges with 4 Pd, and corners with 16 Pd (Pd–As–Pd 63 to 148°). Through its 1 As, Pd4 shares corners with 8 Pd (Pd–As–Pd 66 to 132°). That count leaves out B.", "The formation energy is relative to fcc Pd (ferromagnetic in r²SCAN, unlike the real metal; the moments lower that metal by about 10 meV per Pd atom), α-rhombohedral B and black As (not its usual form).", "No lower state came from starting with parallel spins."]}, "run_times": {"relaxation_and_ground_state": ["The learned potential PET-MAD, first guess at the structure, which DFT may not use (11 atoms): 21 s on 4 vCPUs (AMD EPYC).", "r²SCAN single point, 2 runs (11 atoms): 28 s (200 k-points, light settings) and 35 s (72 k-points, spin-polarised) on 4 vCPUs (Intel Xeon).", "r²SCAN single point, 3 runs (11 atoms): from 10 s (200 k-points, spin-polarised, light settings) to 33 s (576 k-points) on 16 vCPUs (Intel Xeon), summing to 61 s.", "r²SCAN relaxation (11 atoms, 243 k-points, 5 steps): 26 s on 16 vCPUs (Intel Xeon).", "r²SCAN single point with band energies (11 atoms, 315 k-points, bands at 372 k-points): 38 s on 16 vCPUs (Intel Xeon).", "Together these used 39 vCPU-minutes."]}}